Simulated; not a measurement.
{"series": "Zn on Ge in SiGe", "what_changes": "the dopant's concentration, and with it the shape of its ordered array", "about": "These values are gathered from the members' own records, and the series may have further members that aren't given here. A pair of members is compared in the methods that have both. The methods disagree on it if two put it in opposite orders, each by more than any stated margin, and it's otherwise too close to tell if one is within that margin. Signs are counted likewise. A percentage is null where the mean size is within the margin. Agreement between methods doesn't show that they're right.", "quantities": [{"quantity": "free electrons for each dopant, with holes negative", "methods_and_checks": ["Plane-wave PAW calculations in VASP 6.6.1 (our patched build) of ordered supercells with the undoped lattice, on r²SCAN's structures (with rVV10 in a layered host), with no spin–orbit coupling. Our own script unfolds their bands onto the host's."], "members": [{"member": "1.56% of the Ge sites (3.7×10²⁰ cm⁻³)", "note": "In r²SCAN and TASK it mixes so much with the band that its mass is rough.", "r²SCAN": -2.0, "TASK": -2.0, "LAK": -2.0}, {"member": "3.12% of the Ge sites (7.3×10²⁰ cm⁻³)", "note": "In HSE06, r²SCAN, TASK and LAK its effect on the Fermi level is uncertain. In TASK and LAK it mixes so much with the band that its mass is rough.", "HSE06": -2.0, "r²SCAN": -2.0, "TASK": -2.0, "LAK": -2.0}, {"member": "6.25% of the Ge sites (1.5×10²¹ cm⁻³)", "HSE06": -2.0, "r²SCAN": -2.0, "TASK": -2.0, "LAK": -2.0}], "agreement": {"margin": 0.15, "all methods": {"on_each_member's_sign": {"agree": 3, "disagree": 0}, "on_each_pair's_order": {"agree": 0, "disagree": 0, "too_close_to_tell": 3}}, "TASK against r²SCAN": {"on_each_member's_sign": {"agree": 3, "disagree": 0}, "on_each_pair's_order": {"agree": 0, "disagree": 0, "too_close_to_tell": 3}, "mean_difference": 0.0, "mean_absolute_difference_as_percent_of_the_mean_size": 0.0, "mean_absolute_difference_in_changes_between_members_as_percent_of_their_mean_size": null}, "LAK against r²SCAN": {"on_each_member's_sign": {"agree": 3, "disagree": 0}, "on_each_pair's_order": {"agree": 0, "disagree": 0, "too_close_to_tell": 3}, "mean_difference": 0.0, "mean_absolute_difference_as_percent_of_the_mean_size": 0.0, "mean_absolute_difference_in_changes_between_members_as_percent_of_their_mean_size": null}, "HSE06 against r²SCAN": {"on_each_member's_sign": {"agree": 2, "disagree": 0}, "on_each_pair's_order": {"agree": 0, "disagree": 0, "too_close_to_tell": 1}, "mean_difference": 0.0, "mean_absolute_difference_as_percent_of_the_mean_size": 0.0, "mean_absolute_difference_in_changes_between_members_as_percent_of_their_mean_size": null}}}, {"quantity": "the change in the gap between the host's band edges, at the undoped lattice, in eV", "methods_and_checks": ["Plane-wave PAW calculations in VASP 6.6.1 (our patched build) of ordered supercells with the undoped lattice, on r²SCAN's structures (with rVV10 in a layered host), with no spin–orbit coupling. Our own script unfolds their bands onto the host's. None of these functionals has the carriers' dynamical screening, which narrows a real doped crystal's gap, and only the hybrid has part of their exchange. The gap's narrowing by carriers missed our check: for Si in β-Ga₂O₃ and Zn in GaAs, HSE06 gave only about 12% of that inferred from measurements, and the meta-GGAs about 5%. For 11 isovalent dopants in tetrahedral hosts and In₂O₃, HSE06's change of gap, with the lattice free, always had the measured sign, and a median error of 0.02 eV, or 18% (15 to 34% in the meta-GGAs). It missed our check on the differences between one host's dopants. The array's shape matters. For 147 dopants in two shapes of cell, scaled to one concentration, r²SCAN's change of gap differed by a median of 0.012 eV (28% of it), and for one in ten by over 0.04 eV, or more than its own size. The edges are the host's own, at Γ and at 0.83 of the way from Γ to X, and each is the mean of any states that the dopant splits, at one k-point of the cell. Its own states, a split-off one or another valley may lie further into the gap."], "members": [{"member": "1.56% of the Ge sites (3.7×10²⁰ cm⁻³)", "note": "In r²SCAN and TASK it mixes so much with the band that its mass is rough.", "r²SCAN": -0.131, "TASK": -0.146, "LAK": -0.146}, {"member": "3.12% of the Ge sites (7.3×10²⁰ cm⁻³)", "note": "In HSE06, r²SCAN, TASK and LAK its effect on the Fermi level is uncertain. In TASK and LAK it mixes so much with the band that its mass is rough.", "HSE06": -0.218, "r²SCAN": -0.164, "TASK": -0.185, "LAK": -0.18}, {"member": "6.25% of the Ge sites (1.5×10²¹ cm⁻³)", "HSE06": -0.273, "r²SCAN": -0.211, "TASK": -0.242, "LAK": -0.229}], "agreement": {"margin": 0.01, "all methods": {"on_each_member's_sign": {"agree": 3, "disagree": 0}, "on_each_pair's_order": {"agree": 3, "disagree": 0}}, "TASK against r²SCAN": {"on_each_member's_sign": {"agree": 3, "disagree": 0}, "on_each_pair's_order": {"agree": 3, "disagree": 0}, "mean_difference": -0.0223, "mean_absolute_difference_as_percent_of_the_mean_size": 13.2, "mean_absolute_difference_in_changes_between_members_as_percent_of_their_mean_size": 20.0}, "LAK against r²SCAN": {"on_each_member's_sign": {"agree": 3, "disagree": 0}, "on_each_pair's_order": {"agree": 3, "disagree": 0}, "mean_difference": -0.0163, "mean_absolute_difference_as_percent_of_the_mean_size": 9.7, "mean_absolute_difference_in_changes_between_members_as_percent_of_their_mean_size": 3.8}, "HSE06 against r²SCAN": {"on_each_member's_sign": {"agree": 2, "disagree": 0}, "on_each_pair's_order": {"agree": 1, "disagree": 0}, "mean_difference": -0.058, "mean_absolute_difference_as_percent_of_the_mean_size": 30.9, "mean_absolute_difference_in_changes_between_members_as_percent_of_their_mean_size": 17.0}}}, {"quantity": "the change in the gap once the lattice is free, in eV", "methods_and_checks": ["Plane-wave PAW calculations in VASP 6.6.1 (our patched build) of ordered supercells with the undoped lattice, on r²SCAN's structures (with rVV10 in a layered host), with no spin–orbit coupling. Our own script unfolds their bands onto the host's. None of these functionals has the carriers' dynamical screening, which narrows a real doped crystal's gap, and only the hybrid has part of their exchange. The gap's narrowing by carriers missed our check: for Si in β-Ga₂O₃ and Zn in GaAs, HSE06 gave only about 12% of that inferred from measurements, and the meta-GGAs about 5%. For 11 isovalent dopants in tetrahedral hosts and In₂O₃, HSE06's change of gap, with the lattice free, always had the measured sign, and a median error of 0.02 eV, or 18% (15 to 34% in the meta-GGAs). It missed our check on the differences between one host's dopants. The array's shape matters. For 147 dopants in two shapes of cell, scaled to one concentration, r²SCAN's change of gap differed by a median of 0.012 eV (28% of it), and for one in ten by over 0.04 eV, or more than its own size. The edges are the host's own, at Γ and at 0.83 of the way from Γ to X, and each is the mean of any states that the dopant splits, at one k-point of the cell. Its own states, a split-off one or another valley may lie further into the gap. To that is added the undoped host's change of gap, in r²SCAN, under the strain that would free the doped cell."], "members": [{"member": "1.56% of the Ge sites (3.7×10²⁰ cm⁻³)", "note": "In r²SCAN and TASK it mixes so much with the band that its mass is rough.", "r²SCAN": -0.131, "TASK": -0.146, "LAK": -0.146}, {"member": "3.12% of the Ge sites (7.3×10²⁰ cm⁻³)", "note": "In HSE06, r²SCAN, TASK and LAK its effect on the Fermi level is uncertain. In TASK and LAK it mixes so much with the band that its mass is rough.", "HSE06": -0.219, "r²SCAN": -0.165, "TASK": -0.185, "LAK": -0.181}, {"member": "6.25% of the Ge sites (1.5×10²¹ cm⁻³)", "HSE06": -0.275, "r²SCAN": -0.213, "TASK": -0.243, "LAK": -0.23}], "agreement": {"margin": 0.01, "all methods": {"on_each_member's_sign": {"agree": 3, "disagree": 0}, "on_each_pair's_order": {"agree": 3, "disagree": 0}}, "TASK against r²SCAN": {"on_each_member's_sign": {"agree": 3, "disagree": 0}, "on_each_pair's_order": {"agree": 3, "disagree": 0}, "mean_difference": -0.0217, "mean_absolute_difference_as_percent_of_the_mean_size": 12.8, "mean_absolute_difference_in_changes_between_members_as_percent_of_their_mean_size": 18.3}, "LAK against r²SCAN": {"on_each_member's_sign": {"agree": 3, "disagree": 0}, "on_each_pair's_order": {"agree": 3, "disagree": 0}, "mean_difference": -0.016, "mean_absolute_difference_as_percent_of_the_mean_size": 9.4, "mean_absolute_difference_in_changes_between_members_as_percent_of_their_mean_size": 2.4}, "HSE06 against r²SCAN": {"on_each_member's_sign": {"agree": 2, "disagree": 0}, "on_each_pair's_order": {"agree": 1, "disagree": 0}, "mean_difference": -0.058, "mean_absolute_difference_as_percent_of_the_mean_size": 30.7, "mean_absolute_difference_in_changes_between_members_as_percent_of_their_mean_size": 16.7}}}, {"quantity": "the Fermi level's depth into the valence band, in eV", "methods_and_checks": ["Plane-wave PAW calculations in VASP 6.6.1 (our patched build) of ordered supercells with the undoped lattice, on r²SCAN's structures (with rVV10 in a layered host), with no spin–orbit coupling. Our own script unfolds their bands onto the host's. The rise of the absorption edge, or of the Fermi level over the valence edge, missed our check: for 10 donors in oxides and GaN, HSE06's was always above the measured one, by a median of 0.24 eV, or 82%, and the meta-GGAs' by 0.23 to 0.29 eV. It had the right order in 39 of the 41 pairs of one lab's samples that differ by over 0.05 eV. Between two shapes of cell, for 120 donors and acceptors in r²SCAN, the dopant's effect on the Fermi level differed by a median of 0.006 eV (2% of its depth), and for one in ten by over 0.04 eV (9%). Its effect on the mass differed by under 4% of the mass for nine in ten."], "members": [{"member": "1.56% of the Ge sites (3.7×10²⁰ cm⁻³)", "note": "In r²SCAN and TASK it mixes so much with the band that its mass is rough.", "TASK": 0.266}, {"member": "3.12% of the Ge sites (7.3×10²⁰ cm⁻³)", "note": "In HSE06, r²SCAN, TASK and LAK its effect on the Fermi level is uncertain. In TASK and LAK it mixes so much with the band that its mass is rough.", "HSE06": 0.412, "TASK": 0.43, "LAK": 0.391}]}, {"quantity": "the holes' optical mass, in free electron masses", "methods_and_checks": ["Plane-wave PAW calculations in VASP 6.6.1 (our patched build) of ordered supercells with the undoped lattice, on r²SCAN's structures (with rVV10 in a layered host), with no spin–orbit coupling. Our own script unfolds their bands onto the host's. The masses missed our check against measured plasma energies: for 10 pairs of host and dopant, HSE06's median error was 32%, and the meta-GGAs' 19 to 34%. In HSE06, Mo in In₂O₃ got no mass, and counts as a miss. P in Ge was within 1%, Sn in In₂O₃ about 10% too light, C in GaAs 45% too heavy, and Nb in SrTiO₃ 65% too light. Two labs' masses for Al in ZnO themselves differ by a factor of 1.8. Between two shapes of cell, for 120 donors and acceptors in r²SCAN, the dopant's effect on the Fermi level differed by a median of 0.006 eV (2% of its depth), and for one in ten by over 0.04 eV (9%). Its effect on the mass differed by under 4% of the mass for nine in ten."], "members": [{"member": "1.56% of the Ge sites (3.7×10²⁰ cm⁻³)", "note": "In r²SCAN and TASK it mixes so much with the band that its mass is rough.", "r²SCAN": 0.348, "TASK": 0.326}, {"member": "3.12% of the Ge sites (7.3×10²⁰ cm⁻³)", "note": "In HSE06, r²SCAN, TASK and LAK its effect on the Fermi level is uncertain. In TASK and LAK it mixes so much with the band that its mass is rough.", "HSE06": 0.352, "r²SCAN": 0.356, "TASK": 0.331, "LAK": 0.381}], "agreement": {"margin": 0.03, "all methods": {"on_each_member's_sign": {"agree": 2, "disagree": 0}, "on_each_pair's_order": {"agree": 0, "disagree": 0, "too_close_to_tell": 1}}, "TASK against r²SCAN": {"on_each_member's_sign": {"agree": 2, "disagree": 0}, "on_each_pair's_order": {"agree": 0, "disagree": 0, "too_close_to_tell": 1}, "mean_difference": -0.0235, "mean_absolute_difference_as_percent_of_the_mean_size": 6.7, "mean_absolute_difference_in_changes_between_members_as_percent_of_their_mean_size": null}}}, {"quantity": "the holes' optical mass over that of the undoped host's rigid bands with as many, less one, in %", "methods_and_checks": ["Plane-wave PAW calculations in VASP 6.6.1 (our patched build) of ordered supercells with the undoped lattice, on r²SCAN's structures (with rVV10 in a layered host), with no spin–orbit coupling. Our own script unfolds their bands onto the host's. Between two shapes of cell, for 120 donors and acceptors in r²SCAN, the dopant's effect on the Fermi level differed by a median of 0.006 eV (2% of its depth), and for one in ten by over 0.04 eV (9%). Its effect on the mass differed by under 4% of the mass for nine in ten."], "members": [{"member": "1.56% of the Ge sites (3.7×10²⁰ cm⁻³)", "note": "In r²SCAN and TASK it mixes so much with the band that its mass is rough.", "r²SCAN": 11.0, "TASK": 13.0}, {"member": "3.12% of the Ge sites (7.3×10²⁰ cm⁻³)", "note": "In HSE06, r²SCAN, TASK and LAK its effect on the Fermi level is uncertain. In TASK and LAK it mixes so much with the band that its mass is rough.", "HSE06": 2.0, "r²SCAN": 4.0, "TASK": 4.0, "LAK": 6.0}], "agreement": {"margin": 8.0, "all methods": {"on_each_member's_sign": {"agree": 1, "disagree": 0, "too_close_to_tell": 1}, "on_each_pair's_order": {"agree": 0, "disagree": 0, "too_close_to_tell": 1}}, "TASK against r²SCAN": {"on_each_member's_sign": {"agree": 1, "disagree": 0, "too_close_to_tell": 1}, "on_each_pair's_order": {"agree": 0, "disagree": 0, "too_close_to_tell": 1}, "mean_difference": 1.0, "mean_absolute_difference_as_percent_of_the_mean_size": null, "mean_absolute_difference_in_changes_between_members_as_percent_of_their_mean_size": null}}}, {"quantity": "the lattice's mean linear strain over the dopants' density, in Å³", "methods_and_checks": ["r²SCAN in VASP 6.6.1 (our patched build): the stress of an ordered supercell, relaxed at the undoped lattice, over the host's stiffness. Against measured lattices, for 17 dopants in Si, Ge, diamond, GaAs, GaSb and two oxides, the median error in the strain over the dopants' density was 0.25 Å³, or 9%, with every sign right, which passed our check. In those oxides, Nb's in SrTiO₃ was 1% too large, and Sn's in In₂O₃ 37% too small. It has no layered host."], "members": [{"member": "1.56% of the Ge sites (3.7×10²⁰ cm⁻³)", "note": "In r²SCAN and TASK it mixes so much with the band that its mass is rough.", "r²SCAN": -0.22}, {"member": "3.12% of the Ge sites (7.3×10²⁰ cm⁻³)", "note": "In HSE06, r²SCAN, TASK and LAK its effect on the Fermi level is uncertain. In TASK and LAK it mixes so much with the band that its mass is rough.", "r²SCAN": -0.23}, {"member": "6.25% of the Ge sites (1.5×10²¹ cm⁻³)", "r²SCAN": -0.22}]}]}